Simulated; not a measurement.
{"formula": "ScNiBi", "space_group": "F-43m", "property": "piezoelectric response", "method": {"name": "r²SCAN, from the Berry phases and stresses of strained cells, the Born charges and the vibrations at Γ, at 0 K", "program": "dft", "known_error": "In our tests of r²SCAN on three crystals like wurtzite, d₃₃ was 2 to 20% from the measured one, and a soft crystal's coefficients, or those whose electrons' and atoms' parts largely cancel, can be much further off."}, "notes": ["The coefficients are the independent ones of one domain, in Voigt's notation, with x along a and y in the plane of a and b. e is for a held strain, and d for a free crystal.", "The values leave out spin–orbit coupling.", "The remaining notes are on the crystal's structure and ground state.", "Without spin–orbit coupling, the gap in r²SCAN of a compound of Pb, Bi or Po can be far wider than the real one, as it is in PbTe and Bi₂Te₃."], "values": {"largest_longitudinal_e_C_per_m2": 0.14, "largest_longitudinal_d_pC_per_N": 1.2, "largest_shear_d_pC_per_N": 2.1, "size_of_hydrostatic_d_pC_per_N": 0.0, "largest_longitudinal_g_mV_m_per_N": 5.7, "largest_thickness_coupling_k2_percent": 0.1, "largest_shear_thickness_coupling_k2_percent": 0.1, "largest_clamped_film_e31f_C_per_m2": 0.14, "largest_harvesting_figure_GPa": 0.1, "e_C_per_m2": {"e14": -0.12}, "d_pC_per_N": {"d14": -2.1}, "elastic_constants_GPa": {"C11": 189, "C12": 55.0, "C44": 57.6}}, "structure": {"cell": {"a": 6.21}, "sites": [["Sc", "4a", 0, 0, 0], ["Ni", "4c", 0.25, 0.25, 0.25], ["Bi", "4b", 0.5, 0.5, 0.5]], "relaxed_in": "r²SCAN", "starting_structure": "a calculated one from the Materials Project"}, "ground_state": {"method": "r²SCAN", "program": "dft", "energy_above_hull_meV_per_atom": 0, "magnetic_order": "none"}, "notes_on_the_results": {"notes": ["The longitudinal e is largest in size along [111], at −0.14 C/m². Of that, +0.04 comes from the electrons with the atoms held, and −0.18 from the atoms' shifts, to which the vibration at 177 cm⁻¹ (57% Ni, 31% Bi and 12% Sc, by kinetic energy) gives −0.25.", "A plate's most nearly longitudinal thickness vibration has a coupling k² of up to 0.1%, with the plate's normal along [111]. Along it, the static permittivity with the cell held is 23.7, and the stiffness against stretching is 176 GPa. A shear thickness vibration's k² is up to 0.1%, with the normal along [110]. Its motion is along (x, y, z) = (0.00, 0.00, 1.00), with an e of 0.12 C/m² in size and a stiffness at zero field of 57.6 GPa. The static permittivity along that normal is 23.7.", "In a film that its substrate holds in the plane, the transverse coefficient e₃₁,f, which is the charge on its faces for a stretch in the plane, is up to 0.14 C/m² in size, with the film's normal along (x, y, z) = (0.40, 0.40, 0.82). With that normal, e₃₁,f is +0.14 C/m² for a stretch along (x, y, z) = (0.71, −0.71, 0.00), against +0.03 for one across that. Of the +0.14, −0.04 comes from the electrons with the atoms held, and +0.18 from the atoms' shifts, to which the vibration at 177 cm⁻¹ (57% Ni, 31% Bi and 12% Sc, by kinetic energy) gives +0.25. The harvesting figure e₃₁,f²/ε is up to 0.1 GPa, with the normal along (x, y, z) = (0.40, 0.40, 0.82), where the film's relative permittivity is 23.7.", "In size, the largest longitudinal d is 1.2 pC/N, along [111]. The largest voltage coefficient g of a plate with electrodes on its faces, which is d over the free crystal's permittivity, both along its normal, is 5.7 mV m/N, along [111]. The largest shear coefficient of any cut is 2.1 pC/N in size, with the field along [001], and the shear in the plane normal to the field. The crystal isn't polar, so an equal pressure on all sides gives no polarisation."]}, "run_times": {"this_property": ["r²SCAN DFPT Γ-point phonons, permittivity and Born charges with their ground state (3 atoms, 7×7×7 k-mesh, 7×7×7 k-mesh for the density and further k-points of its own for the field's response): 20 s on 4 vCPUs (AMD EPYC).", "r²SCAN single point with Berry-phase polarisation, 3 runs (3 atoms, 8×8×8 k-mesh): 9 to 18 s each on 4 vCPUs, summing to 43 s.", "Together these used 4.2 vCPU-minutes."]}}